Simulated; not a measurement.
{"material": "amorphous Si₄₆N₃₇H₁₇ at 2.351 g/cm³", "family": "covalent amorphous films", "design": {"base": "Si", "second": "H", "second_percent": 17, "third": "N", "third_percent": 37, "fourth": null, "fourth_percent": 0, "packing": 88}, "nominal_atomic_percent": {"H": 17.0, "N": 37.0, "Si": 46.0}, "method": "One cell of this glass, which learned potentials quenched from the melt and DFT then relaxed. One cell's values scatter about the glass's. Springs hindered gas molecules from forming while it was hot, and where there is Si they also hinder any O from bonding to C or H. The density is an input. So fast a quench leaves far more dangling bonds than a real film has, and the composition may really crystallise or unmix. VASP then calculated the cells in r²SCAN+rVV10 at one k-point, without spin. A cell counts as relaxed if no force is over 0.15 eV/Å. A learned potential proposes how the ions follow a strain or a field, and directions in which it slides are pinned. That can leave one cell's modulus a fifth too high. The moduli are Voigt's averages, an upper bound. Neighbours are counted within 0.4 Å of the sum of their covalent radii but not across four-membered rings, and their means are over the atoms other than hydrogen. The mean bond length averages each kind of bond's median, and leaves out bonds to hydrogen. The formation energy is from the elements' crystals and molecules, whose runs had their own cutoff and k-meshes, with no correction. The electrons' responses are plain r²SCAN's. The spectrum is of independent electrons on a finer mesh, with the empty bands raised by HSE06's shift. The index is at 633 nm, from ε∞ in a finite field, with that spectrum's dispersion. A defect's absorption can pull a cell's index below √ε∞.", "check_against_measurements": {"summary": "Against measurements on deposited films, at their measured densities, this method's mean error, and its root-mean-square error in a change, were: Young's modulus 15% high and 31% (9 cases, and 4 with no value); index 31% high and 76% (10 cases, and 7 with no value); dielectric constant κ 4% low and 23% (13 cases, and 1 with no value). Over amorphous materials of all sorts, they were 1% high and 2% for 50 bond lengths, and 1% high and 13% for 53 coordination numbers. The index did no better than predicting no change. No formation energy or thermal conductivity was compared.", "properties": {"Young's modulus": {"bar": "missed, with an error in a change of 31%, against a bar of 22% and 143% for predicting no change", "least_change_taken_as_resolved": "37%"}, "dielectric constant κ": {"bar": "missed, with an error in a change of 23%, against a bar of 15% and 40% for predicting no change", "least_change_taken_as_resolved": "27%"}, "mean bond length": {"bar": "missed, with an error in a change of 2.7% among films, against a bar of 2% and 22% for predicting no change", "least_change_taken_as_resolved": "4%"}, "mean coordination number": {"bar": "missed, with an error in a change of 13% (15% among films), against a bar of 10% and 69% for predicting no change", "least_change_taken_as_resolved": "17%"}}, "failed": {"refractive index": "an error in a change of 76%, against a bar of 3.5% and 18% for predicting no change"}}, "atoms_in_the_cell": {"H": 19, "N": 43, "Si": 53}, "density_g_per_cm3": 2.351, "youngs_modulus_gpa": 135.483, "mean_coordination": 3.531, "mean_bond_length_angstrom": 1.867, "formation_energy_ev_per_atom": -0.645, "pressure_gpa": 0.547, "bulk_modulus_gpa": 86.073, "shear_modulus_gpa": 54.734, "hse06_gap_between_levels_at_gamma_ev": 1.305, "failures": ["It gave no response to a field. Its ε∞ was very uneven or far too large, as a level in the gap can make it, and is left out."], "structure_from_the_learned_potential": {"cubic_cell_side_angstrom": 11.422, "positions_angstrom": {"H": [[2.702, 7.464, 1.117], [11.194, 10.776, 2.682], [9.59, 4.047, 0.603], [0.608, 1.033, 5.834], [10.705, 9.921, 5.721], [1.976, 9.023, 3.285], [4.695, 0.388, 2.227], [0.475, 5.749, 6.734], [2.423, 2.703, 4.205], [2.951, 7.409, 5.052], [3.487, 1.086, 8.385], [8.641, 0.458, 4.271], [5.358, 2.818, 7.214], [4.22, 8.931, 4.243], [11.11, 3.267, 6.128], [0.824, 0.536, 1.139], [7.637, 0.098, 9.66], [9.477, 1.075, 6.212], [9.882, 2.647, 4.452]], "N": [[1.559, 7.713, 8.04], [6.858, 9.824, 2.248], [0.06, 6.249, 10.617], [1.356, 4.211, 9.236], [8.928, 8.014, 5.962], [3.071, 5.402, 7.513], [5.729, 10.073, 9.047], [7.277, 8.705, 11.252], [4.393, 7.78, 7.906], [1.513, 0.508, 10.056], [1.557, 8.722, 10.617], [5.403, 5.667, 6.258], [0.086, 2.584, 11.007], [4.154, 0.287, 10.783], [0.247, 8.062, 1.502], [10.297, 10.44, 2.332], [7.198, 7.016, 8.12], [8.624, 6.393, 10.5], [0.1, 10.083, 8.57], [10.098, 6.948, 8.233], [10.143, 1.84, 1.953], [2.997, 6.442, 10.183], [9.962, 4.124, 9.211], [8.616, 9.443, 8.462], [7.176, 0.299, 7.21], [6.251, 7.161, 1.926], [8.189, 0.566, 3.37], [10.037, 0.047, 9.937], [5.795, 6.429, 10.654], [2.177, 2.862, 6.862], [2.985, 10.024, 8.781], [10.966, 8.119, 3.867], [5.572, 0.847, 2.454], [8.931, 7.944, 1.749], [6.222, 8.155, 5.806], [10.136, 8.687, 10.747], [2.942, 6.412, 4.874], [4.647, 10.281, 6.574], [2.643, 2.3, 0.524], [8.264, 0.122, 0.596], [4.515, 8.792, 11.32], [11.419, 1.849, 8.273], [6.148, 10.715, 4.722]], "Si": [[3.158, 3.142, 5.421], [5.221, 10.354, 10.735], [8.626, 2.872, 8.852], [5.896, 7.751, 0.294], [0.088, 0.334, 9.117], [3.968, 5.009, 1.829], [2.091, 3.885, 1.062], [7.622, 7.578, 4.926], [7.297, 10.6, 8.526], [3.056, 0.178, 9.456], [6.689, 11.208, 3.239], [7.447, 8.221, 2.631], [10.579, 8.449, 5.512], [8.859, 1.104, 10.638], [2.665, 3.88, 8.171], [4.442, 9.511, 8.06], [2.992, 8.003, 11.212], [0.576, 2.233, 6.691], [5.792, 7.105, 7.105], [11.41, 3.196, 9.387], [9.999, 3.179, 3.077], [10.002, 9.814, 9.443], [7.137, 6.066, 9.622], [10.048, 5.871, 9.623], [6.058, 5.567, 2.701], [7.538, 3.636, 2.661], [1.516, 5.304, 10.584], [4.248, 1.957, 11.345], [3.007, 6.844, 8.355], [6.634, 5.397, 5.025], [8.681, 7.839, 7.687], [5.208, 2.297, 5.814], [0.765, 4.119, 2.972], [7.192, 3.135, 5.002], [10.319, 8.715, 2.363], [10.011, 2.635, 0.429], [6.689, 3.902, 9.122], [5.774, 0.142, 6.181], [5.221, 9.386, 5.221], [1.501, 9.179, 8.94], [4.524, 3.45, 9.617], [7.078, 10.296, 0.594], [1.069, 7.856, 2.996], [1.272, 1.404, 0.058], [8.757, 7.875, 11.419], [3.749, 5.329, 5.92], [0.175, 7.915, 11.251], [5.761, 2.399, 1.724], [4.416, 5.419, 10.897], [0.12, 7.112, 7.194], [8.249, 1.697, 6.796], [2.253, 5.929, 3.352], [9.256, 0.355, 2.041]]}}, "structure_relaxed_by_dft": {"cubic_cell_side_angstrom": 11.422, "positions_angstrom": {"H": [[2.661, 7.491, 1.105], [11.172, 10.8, 2.694], [9.592, 4.069, 0.628], [0.57, 1.074, 5.784], [10.692, 9.939, 5.782], [1.988, 9.078, 3.281], [4.734, 0.425, 2.142], [0.494, 5.756, 6.658], [2.647, 2.536, 4.196], [3.095, 7.399, 4.905], [3.492, 1.086, 8.329], [8.644, 0.528, 4.275], [5.475, 2.851, 7.33], [4.226, 8.904, 4.249], [11.055, 3.31, 6.174], [0.742, 0.454, 1.098], [7.614, 0.026, 9.711], [9.492, 1.094, 6.237], [9.836, 2.725, 4.471]], "N": [[1.554, 7.708, 8.02], [6.884, 9.823, 2.248], [0.066, 6.247, 10.627], [1.339, 4.214, 9.234], [8.941, 7.973, 5.959], [3.069, 5.395, 7.492], [5.718, 10.074, 9.062], [7.273, 8.717, 11.251], [4.391, 7.772, 7.889], [1.513, 0.514, 10.037], [1.536, 8.737, 10.599], [5.38, 5.675, 6.212], [0.075, 2.571, 11.011], [4.156, 0.32, 10.751], [0.235, 8.104, 1.504], [10.275, 10.469, 2.334], [7.212, 6.887, 8.105], [8.628, 6.4, 10.49], [0.099, 10.077, 8.544], [10.116, 6.911, 8.225], [10.14, 1.881, 1.97], [2.979, 6.459, 10.165], [9.939, 4.093, 9.227], [8.603, 9.392, 8.464], [7.192, 0.299, 7.221], [6.25, 7.137, 1.897], [8.183, 0.585, 3.372], [10.044, 0.025, 9.924], [5.756, 6.481, 10.595], [2.159, 2.883, 6.842], [2.982, 10.019, 8.776], [10.975, 8.184, 3.875], [5.642, 0.84, 2.345], [8.925, 7.955, 1.746], [6.247, 8.186, 5.842], [10.133, 8.682, 10.736], [2.923, 6.399, 4.822], [4.663, 10.286, 6.584], [2.603, 2.252, 0.581], [8.261, 0.158, 0.577], [4.498, 8.827, 11.332], [0.002, 1.845, 8.259], [6.113, 10.75, 4.709]], "Si": [[3.201, 3.109, 5.437], [5.204, 10.374, 10.74], [8.577, 2.849, 8.89], [5.882, 7.764, 0.276], [0.082, 0.329, 9.1], [3.89, 5.163, 1.777], [2.106, 3.848, 1.125], [7.614, 7.558, 4.939], [7.299, 10.579, 8.533], [3.05, 0.194, 9.421], [6.693, 11.215, 3.23], [7.43, 8.205, 2.617], [10.574, 8.475, 5.525], [8.878, 1.115, 10.594], [2.654, 3.882, 8.172], [4.442, 9.504, 8.06], [2.97, 8.034, 11.205], [0.552, 2.261, 6.669], [5.797, 7.082, 7.102], [11.399, 3.175, 9.392], [10.02, 3.241, 3.085], [10.0, 9.799, 9.424], [7.128, 5.982, 9.661], [10.053, 5.849, 9.636], [6.021, 5.516, 2.652], [7.523, 3.629, 2.655], [1.516, 5.282, 10.611], [4.188, 1.994, 11.34], [3.004, 6.835, 8.342], [6.612, 5.384, 4.986], [8.676, 7.776, 7.695], [5.255, 2.336, 5.934], [0.814, 4.027, 3.054], [7.205, 3.117, 4.987], [10.303, 8.745, 2.359], [9.984, 2.653, 0.43], [6.771, 3.721, 9.926], [5.78, 0.158, 6.196], [5.225, 9.394, 5.224], [1.496, 9.176, 8.921], [4.516, 3.467, 9.597], [7.087, 10.308, 0.589], [1.07, 7.918, 2.995], [1.235, 1.371, 0.069], [8.749, 7.874, 11.411], [3.726, 5.333, 5.883], [0.167, 7.923, 11.256], [5.969, 2.31, 1.489], [4.392, 5.454, 10.881], [0.128, 7.094, 7.177], [8.256, 1.724, 6.805], [2.164, 5.948, 3.307], [9.252, 0.403, 2.041]]}}, "run_times": ["melt and quenches on learned NEPs in LAMMPS, and an anneal on PET-MAD-S 1.6, 6 runs (111 to 115 atoms): 5,783 to 6,408 s each on 4 vCPUs (AMD EPYC).", "r²SCAN+rVV10 relaxation in VASP, 6 runs (111 to 115 atoms): 316 to 1,065 s each on 16 vCPUs (AMD EPYC, Intel Xeon).", "r²SCAN response to a field in VASP, 4 runs (111 to 115 atoms): 685 to 1,385 s each on 16 vCPUs (AMD EPYC, Intel Xeon).", "r²SCAN response to a field in VASP (again, by damped steps, as the Born charges had missed their sum rule), 2 runs (111 to 115 atoms): 4,444 to 5,120 s each on 16 vCPUs (AMD EPYC).", "r²SCAN+rVV10 force constants in VASP, 4 runs (111 to 115 atoms): 518 to 806 s each on 16 vCPUs (AMD EPYC, Intel Xeon).", "r²SCAN+rVV10 elastic constants in VASP, 6 runs (111 to 115 atoms): 725 to 1,222 s each on 16 vCPUs (AMD EPYC, Intel Xeon).", "HSE06 levels in VASP, 4 runs (111 to 115 atoms): 131 to 174 s each on 16 vCPUs (AMD EPYC, Intel Xeon).", "r²SCAN optical spectrum in VASP, 4 runs (111 to 115 atoms): 432 to 523 s each on 16 vCPUs (AMD EPYC, Intel Xeon)."]}